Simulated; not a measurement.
{"formula": "CuP2", "space_group": "P2_1/c", "property": "the gap and the moments in a hybrid functional", "method": {"name": "a hybrid functional, starting from the crystal as relaxed in r²SCAN", "program": "dft", "settings": {"hybrid": "r2SCANh"}, "run_in": "r²SCANh", "as_run": ["The DFT code calculated the crystal as relaxed in r²SCAN, with no atom moved, in r²SCANh, which has 10% exact exchange at every range, with the rest of exchange and correlation from r²SCAN."], "in_general": "Bands and any moments are made self-consistent in the hybrid from the ground state's magnetic order, with atoms held and without spin–orbit coupling. The less a crystal screens, the more exact exchange it needs. In our tests against 125 nonmagnetic solids' measured gaps, HSE06 was mostly nearer where PBE0 gave under 5 eV, which averaged 0.5 too wide. PBE0 was nearer above. Beyond 6.5 eV both fell short. The DFT code gives the levels and the moments, and our own scripts find the band edges among them."}, "notes": ["The DFT code calculated the crystal as relaxed in r²SCAN, with no atom moved, in r²SCANh, which has 10% exact exchange at every range, with the rest of exchange and correlation from r²SCAN."], "structure": {"cell": {"a": 5.769, "b": 4.793, "c": 7.506, "beta": 112.53}, "sites": [["Cu", "4e", 0.1459, 0.0398, 0.42], ["P", "4e", 0.2448, 0.7202, 0.6996], ["P", "4e", 0.4072, 0.1164, 0.0807]], "relaxed_in": "r²SCAN", "starting_structure": "a measured one from the Crystallography Open Database"}, "values": {"band_gap_by_r²SCANh_in_eV": 1.52}, "notes_on_the_results": {"notes": ["Band gap (r²SCANh): 1.52 eV, direct, at a point near k = (0, 0, 0.19). r²SCAN's own gap is 1.00 eV, and its least direct gap is 1.02 eV. Here k is in the reciprocal axes of the conventional cell."]}, "run_times": {"this_calculation": ["r²SCANh single point with band energies (12 atoms, 80 k-points, bands at 10 k-points): 29 s on 16 vCPUs (AMD EPYC)."]}}